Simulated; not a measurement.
{"formula": "MgPd9Ga2", "space_group": "P4/mmm", "property": "relaxed structure and formation energy", "method": {"name": "r²SCAN", "program": "dft", "known_error": "On alloys and other crystals with few anions or none in our tests, it missed measured formation enthalpies by 0.05 eV per atom and volumes by 1.5% on average. Its competing phases and elements may have used any of our builds. Put on one zero, their energies agreed within 0.13 meV per atom in nine of ten, but about one magnetic run in fifty ended in another state."}, "notes": ["A learned potential took the relaxation's first steps, and DFT finished it. No distortion of lower symmetry was looked for, except any that an order of spins or orbitals brings, so the crystal may be unstable against one.", "The hull is built from a list of measured and predicted phases of these elements, in the same method. Most of those were relaxed by a learned potential and then loosely by DFT, which in a few left the potential's cell as it was.", "In our tests the cohesive energies of 22 transition metals missed by 0.4 eV per atom on average, and a compound carries its elements' errors in proportion.", "The states at the Fermi level are averaged over about 0.1 eV.", "A label such as Pd1 counts that element's sites, in the structure's order.", "The formation energy is relative to hcp Mg, fcc Pd (ferromagnetic in r²SCAN, unlike the real metal; the moments lower that metal by about 10 meV per Pd atom) and α-Ga.", "Our list of phases has no other structure of this formula, so none was compared."], "values": {"formation_energy_eV_per_atom": -0.45, "energy_above_hull_meV_per_atom": 47, "cohesive_energy_eV_per_atom": 4.14, "band_gap_eV": 0.0, "states_at_fermi_level_per_eV_per_atom": 0.89, "unenhanced_sommerfeld_coefficient_mJ_per_K2_per_mol_of_atoms": 2.1, "density_g_per_cm3": 10.47, "volume_Å3_per_atom": 14.83, "magnetic_order": "none", "dimensions_of_bonding": 3, "is_polar": false, "nearest_neighbours_Å": {"Pd–Ga": 2.73, "Pd–Pd": 2.73, "Mg–Pd": 2.76}, "neighbours": {"Mg": "12 Pd (4 at 2.76 and 8 at 2.80 Å) [cuboctahedron]", "Pd1": "4 Mg at 2.76 Å and 8 Pd at 2.80 Å [cuboctahedron]", "Pd2": "8 Pd (4 at 2.74 and 4 at 2.76 Å) and 4 Ga at 2.74 Å [cuboctahedron]", "Pd3": "8 Pd (4 at 2.73 and 4 at 2.74 Å) and 4 Ga at 2.76 Å [cuboctahedron]", "Pd4": "2 Ga at 2.73 Å, 8 Pd (2 at 2.73, 4 at 2.76 and 2 at 2.80 Å) and 2 Mg at 2.80 Å [cuboctahedron]", "Ga": "12 Pd (4 at 2.73, 4 at 2.74 and 4 at 2.76 Å) [cuboctahedron]"}, "shortest_distances_of_other_pairs_Å": {"Ga–Ga": 3.84, "Mg–Ga": 3.9, "Mg–Mg": 3.91}, "lowest_mixture_of_other_formulas": [{"formula": "Pd13Ga5", "space_group": "C2/m", "share_of_atoms": 0.553, "formation_energy_eV_per_atom": -0.558, "structure_is_from": "the Materials Project"}, {"formula": "MgPd5", "space_group": "Cmmm", "share_of_atoms": 0.342, "formation_energy_eV_per_atom": -0.334, "structure_is_from": "Alexandria"}, {"formula": "Mg2Pd5Ga", "space_group": "Pbam", "share_of_atoms": 0.105, "formation_energy_eV_per_atom": -0.704, "structure_is_from": "Alexandria"}], "energy_above_that_mixture_meV_per_atom": 47}, "structure": {"cell": {"a": 3.909, "c": 11.646}, "sites": [["Mg", "1a", 0, 0, 0], ["Pd", "1c", 0.5, 0.5, 0], ["Pd", "2e", 0, 0.5, 0.5], ["Pd", "2h", 0.5, 0.5, 0.3354], ["Pd", "4i", 0, 0.5, 0.1718], ["Ga", "2g", 0, 0, 0.335]], "relaxed_in": "r²SCAN", "before_relaxation": {"source": "a calculated one from the Alexandria database", "space_group": "P4/mmm", "cell": {"a": 3.946, "c": 11.756}, "sites": [["Mg", "1a", 0, 0, 0], ["Pd", "1c", 0.5, 0.5, 0], ["Pd", "2e", 0, 0.5, 0.5], ["Pd", "2h", 0.5, 0.5, 0.3354], ["Pd", "4i", 0, 0.5, 0.1712], ["Ga", "2g", 0, 0, 0.3347]]}}, "notes_on_the_results": {"notes": ["No lower state came from starting with parallel or opposed spins."]}, "run_times": {"relaxation_and_ground_state": ["The learned potential PET-MAD, first guess at the structure, which DFT may not use (12 atoms): 13 s on 4 vCPUs (AMD EPYC).", "r²SCAN single point, 12 runs (12 atoms): from 15 s (243 k-points, light settings) to 34 s (243 k-points, spin-polarised, light settings) on 4 vCPUs (Intel Xeon), summing to 5.5 min.", "r²SCAN single point, 2 runs (12 atoms, 243 k-points, spin-polarised, light settings): 22 to 23 s each on 16 vCPUs (Intel Xeon).", "r²SCAN relaxation (12 atoms, 200 k-points, 4 steps): 11 s on 16 vCPUs (Intel Xeon).", "r²SCAN single point with band energies (12 atoms, 256 k-points, bands at 126 k-points): 8 s on 16 vCPUs (AMD EPYC).", "Together these used 40 vCPU-minutes."]}}